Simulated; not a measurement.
{"formula": "KUOS2", "space_group": "P2_1/m", "property": "magnetic ground state among collinear orders", "method": {"name": "r²SCAN+rVV10", "program": "dft", "known_error": "On compounds of Ce, Yb and the actinides in our tests, it told rightly whether a magnet has a net moment or is an antiferromagnet in 29 of 41, and gave moments to 30 of 43 that have no magnetic order. Its competing phases and elements may have used any of our builds. Put on one zero, their energies agreed within 0.13 meV per atom in nine of ten, but about one magnetic run in fifty ended in another state."}, "notes": ["The moments are spins alone, and a site's is that within a sphere whose radius is about 0.4 of its atom's shortest bond.", "A label such as S2 counts that element's sites, in the structure's order.", "The values with spin–orbit coupling rest on a further run, with no atom moved and the spins started along c. All the others leave it out. A small change in an actinide's spin doesn't show that the coupling matters little.", "A partly filled 5f shell has several states in r²SCAN, and a calculation can end in one that is up to 0.1 eV per atom above the lowest, with another gap and another ranking of the magnetic orders.", "The moments on uranium are the spins alone, without the orbital moment, which opposes the spin and is usually as large or larger. The real moments on uranium, and their order, may be quite different, or they may vanish.", "r²SCAN puts the filled 5f levels of uranium too high and the empty ones too low, so the real gap may be much wider than r²SCAN's.", "With spin–orbit coupling a gap in r²SCAN+rVV10 is usually too narrow, so it needn't be nearer the real one than the gap without."], "caution": "Some of these results are doubtful; see the notes after them.", "values": {"magnetic_order": "antiferromagnetic", "kind_of_order_is_decided_in_this_method": true, "net_moment_μB_per_formula_unit": 0.0, "site_moments_μB": {"U": [0.82, -0.82], "O": [0.05, -0.05], "S2": [0.03, -0.03]}, "with_spin_orbit": {"sizes_of_spin_moments_μB": {"U": 0.74}}, "without_it_on_the_same_k_points": {"sizes_of_spin_moments_μB": {"U": 0.82}}, "list_of_orders": [{"order": "the ground state's order (spins opposed in all of the U–U pairs at 4.07 Å, half at 4.15 Å, half at 6.46 Å and none at 7.34 Å)", "energy_meV_per_magnetic_atom": -2.6}, {"order": "spins opposed in all of the U–U pairs at 4.07 Å, half at 4.15 Å, half at 6.46 Å and all at 7.34 Å", "energy_meV_per_magnetic_atom": -2.6}, {"order": "spins opposed in none of the U–U pairs at 4.07 Å, all at 4.15 Å, all at 6.46 Å and none at 7.34 Å", "energy_meV_per_magnetic_atom": -0.3}, {"order": "spins opposed in none of the U–U pairs at 4.07 Å, all at 4.15 Å, none at 6.46 Å and all at 7.34 Å", "energy_meV_per_magnetic_atom": -0.3}, {"order": "parallel spins", "energy_meV_per_magnetic_atom": 0}]}, "structure": {"cell": {"a": 7.336, "b": 4.072, "c": 8.614, "beta": 105.27}, "sites": [["K", "2e", 0.1964, 0.25, 0.3153], ["U", "2e", 0.3069, 0.25, 0.8197], ["O", "2e", 0.0469, 0.25, 0.7576], ["S", "2e", 0.6589, 0.25, 0.3697], ["S", "2e", 0.6856, 0.25, 0.9592]], "relaxed_in": "r²SCAN+rVV10", "starting_structure": "a calculated one from the Alexandria database"}, "ground_state": {"method": "r²SCAN+rVV10", "program": "dft", "energy_above_hull_meV_per_atom": 60}, "notes_on_the_results": {"notes": ["By their coarse meshes of k-points, the list's energies can be several meV off.", "Spins are opposed in all of the U–U pairs at 4.07 Å and in half at 4.15 Å. The spins form (010) layers 2.0 Å apart, two up and two down.", "This is the lowest state found from 11 collinear starts. The list's distances and energies, per U, are from rougher runs with fewer k-points, on the structure relaxed from parallel spins. With the full k-points, and relaxed only where that promised a gain, this state lies 2.6 meV per U below parallel spins. Relaxing this order promised next to no gain, so its structure is the one to which the parallel start relaxed. The list leaves out further states, from −0.2 up."]}}